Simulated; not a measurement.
{"formula": "Ba2AgAu3Zn4", "space_group": "P-4m2", "property": "optical response and colour of a metal", "method": {"name": "r²SCAN", "program": "dft", "known_error": "In our tests on 21 metals, its reflectance near 633 nm missed the measured one by 4 percentage points in the median, but by 19 to 28 in copper, TiN and AuAl₂, and in an earlier test by 38 in VN."}, "notes": ["The spectrum is that of independent particles, without local fields or spin–orbit coupling. The free electrons' damping isn't calculated, but taken as 0.1 eV. The transitions between bands are smeared by 0.1 eV, and their lifetimes, which would smooth peaks and dips, are left out.", "A reflectance is a flat surface's at normal incidence, and the colour is that of its mirror reflection in daylight. They and ε are means over polarisations. The film is free-standing and has that mean ε, and the sunlight is AM1.5G. The sphere is far smaller than the wavelength, and a value for a range is a mean over photon energy. The dip is the lowest clear local minimum from 390 to 750 nm, and its place is only rough.", "r²SCAN puts the filled d bands of Au too high, so any transitions from them begin too low, in a true metal by some tenths of an eV.", "The lowest plasmon is taken as the first energy at which ε₁ rises through zero with an ε₂ under 2, or under 5 if that zero is sharp. The strongest peak of energy loss can lie far higher."], "values": {"unscreened_plasma_energy_of_free_electrons_eV": 4.36, "least_unscreened_plasma_energy_over_polarisations_eV": 3.62, "polarisation_of_plasmon_and_onset": "across c", "lowest_plasmon_eV": 7.95, "interband_onset_eV": null, "reflectance_percent": {"450 nm": 63, "550 nm": 61, "633 nm": 67, "650 nm": 68}, "permittivity_at_633_nm": {"ε1": -11, "ε2": 15}, "dip_in_reflectance": {"wavelength_nm": 530, "reflectance_percent": 60}, "interband_ε2": {"0.5 eV": 61, "0.75 eV": 46, "1 eV": 34, "1.25 eV": 25, "1.5 eV": 23, "2 eV": 14, "3 eV": 7.0, "5 eV": 5.5}, "plasmonic_quality_−ε1/ε2_at_633_nm": 0.74, "colour_CIELAB": {"L*": 83, "a*": 3, "b*": -1, "C*": 3}, "sunlight_absorbed_by_an_opaque_piece_percent": 33, "daylight_through_a_10_nm_film_percent": 29, "width_of_hyperbolic_range_eV": 0.0, "absorption_of_a_small_sphere_in_water_um2_per_um3": {"400 to 700 nm": 21, "700 to 1350 nm": 4.9}, "mean_interband_ε2_from_800_to_2500_nm": 36}, "structure": {"cell": {"a": 4.723, "c": 10.179}, "sites": [["Ba", "2g", 0, 0.5, 0.2491], ["Ag", "1a", 0, 0, 0], ["Au", "1b", 0.5, 0.5, 0], ["Au", "2g", 0, 0.5, 0.6206], ["Zn", "1c", 0.5, 0.5, 0.5], ["Zn", "1d", 0, 0, 0.5], ["Zn", "2g", 0, 0.5, 0.8807]], "relaxed_in": "r²SCAN", "starting_structure": "a calculated one from the Alexandria database"}, "ground_state": {"method": "r²SCAN", "program": "dft", "energy_above_hull_meV_per_atom": 18, "magnetic_order": "none"}, "notes_on_the_results": {"notes": ["The free electrons' plasma energy is 4.36 eV (4.7 across c and 3.6 along c). The plasmon is given for light polarised across c, where the crystal conducts best. That polarisation's ε₁ first rises through zero at 4.25 eV, but with an ε₂ of 3.2 that is too damped to count as a plasmon. With such a loss a zero counts only if its width is under a fifth of its energy, and this one's width is 1.32 eV. The lowest zero that is sharp, or has little loss, is the plasmon at 7.95 eV. By axis, the lowest plasmons are: 7.95 eV (a zero at 4.25 eV is too damped) across c and none under 8 eV (a zero at 4.34 eV is too damped) along c.", "Up to 8 eV, the mean ε₂ of the transitions between bands has a local peak of 5.5 at 5.0 eV. For light polarised across c, the ε₂ of the transitions between bands is already over 1 at 0.3 eV, the lowest energy that is looked at, so no onset is given. A clear window, in which it stays under 1 just above the plasmon, is looked for only where the plasmon lies under 5 eV.", "At 633 nm, depending on the polarisation, it reflects 66% across c and 69% along c, a contrast of 3 points.", "Between 0.5 and 5 eV, a small sphere of it in water absorbs with its most prominent peak at 3.64 eV, where its cross-section for each volume is 110 μm² per μm³ and ε is −3.0 + 3.2i for the polarisation that absorbs most. The sphere's plasmon needs ε₁ near −3.5 and a small ε₂.", "From 7.38 eV to 7.95 eV, ε₁ is negative for one polarisation and positive for another, and that is the widest of several such stretches. But to count as hyperbolic it has to be larger in size than ε₂ in both, and no such range is 0.05 eV wide. Within that stretch it comes nearest at 7.56 eV, where ε is −0.31 + 1.9i across c and 0.29 + 2.2i along c."]}, "run_times": {"this_property": ["r²SCAN single point with independent-particle optics (10 atoms, 294 k-points, 147-point k-mesh for the optics, 148 bands, k·p interpolation between the k-points): 2.0 min on 4 vCPUs (AMD EPYC)."]}}